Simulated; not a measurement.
{"formula": "MgTi2O5", "space_group": "Cmcm", "property": "the gap in a hybrid that is tuned to an exact condition in this crystal", "method": {"name": "an optimally tuned hybrid, starting from the crystal as relaxed in r²SCAN", "program": "Our DFT code; Quantum ESPRESSO 7.5 and the patched development version 8.0dev_s227 for the tuning; Wannier90 4.0.3", "run_in": "an optimally tuned hybrid", "in_general": "It is a PBE-based variant of Wing et al.'s hybrid (arXiv:2012.03278). Exact exchange has a share 1/ε∞ at long range. At short range it is tuned until removing an electron from a valence Wannier function costs its level's depth. Elements beyond Ni bring spin–orbit coupling. On 16 simple solids' measured cells, ours missed measured gaps by 0.13 eV on average, 0.4 at worst, allowing for omitted zero-point motion. Quantum ESPRESSO gives the energies, Wannier90 the function, pydefect the images' term and our DFT code the bands. Our own scripts find the share and the function's level and spread, and take spin–orbit coupling and off-mesh edges from a simpler hybrid.", "caveats": ["With r²SCAN's permittivity in place of a hybrid's, this version's gaps lay 0.1 eV under the published method's on average in 16 solids, and 0.3 eV under at most.", "Real samples have Mg and Ti partly exchanged. This is the fully ordered structure."]}, "notes": ["The crystal as relaxed in r²SCAN was calculated, with no atom moved, in a hybrid based on PBE whose share of exact exchange changes smoothly with the distance between electrons, from one value to another, and is half-way at 1.3 Å. That distance, set by a range parameter of 0.2 per bohr, is held fixed. Quantum ESPRESSO and Wannier90 tuned the share, and our DFT code gave the bands.", "The share at short range was tuned on a Wannier function of the topmost isolated valence bands (15 per formula unit), the one whose mean level was highest in a first trial. Its centre is at O, and its spread is 1.07 Å²."], "structure": {"cell": {"a": 3.728, "b": 9.724, "c": 10.015}, "sites": [["Mg", "4c", 0, 0.196, 0.25], ["Ti", "8f", 0, 0.1328, 0.5672], ["O", "4c", 0, 0.7833, 0.25], ["O", "8f", 0, 0.0465, 0.113], ["O", "8f", 0, 0.3137, 0.0623]], "relaxed_in": "r²SCAN", "starting_structure": "a calculated one from the Materials Project"}, "values": {"band_gap_by_the_optimally_tuned_hybrid_in_eV": 5.01, "excess_of_the_least_direct_gap_over_the_band_gap_by_the_optimally_tuned_hybrid_in_eV": 0.05, "tuned_share_of_exact_exchange_at_short_range_in_%": 24.1, "spread_of_the_Wannier_function_that_it's_tuned_on_in_Å²": 1.07}, "notes_on_the_results": {"notes": ["At long range the share is 21.3%, the inverse of the electronic permittivity, which by perturbation theory in r²SCAN is 4.70, the mean of the principal values 4.39, 4.74 and 4.97.", "In exact theory, taking an electron out of the highest filled level costs just that level's depth. A solid's bands are too spread out to show whether a hybrid obeys this, so it is asked of the function. In a cell of 80 atoms, with 0.45 eV added for the hole's periodic images, taking the electron out cost within 0.01 eV of the depth at a share of 24%, and 0.19 eV less than the depth at a share of 29%. A straight line through those gives the tuned share, 24.1%. An error of a tenth in the images' term would move that by 1.2 points.", "Band gap in the tuned hybrid, without spin–orbit coupling: 5.01 eV, indirect, from Γ to the zone-boundary point k = (0, 1, 0). The least direct gap is 5.07 eV, at Γ. Here k is in the reciprocal axes of the conventional cell."]}, "run_times": {"this_calculation": ["Our DFT code, r²SCAN DFPT permittivity and Born charges with their ground state (16 atoms, 48 k-points, 256-point k-mesh for the field's response in a reduced basis): 3.9 min on 16 vCPUs (Intel Xeon).", "pydefect, image-charge correction: 2 s on 4 vCPUs (Intel Xeon).", "Our DFT code, PBE-based global hybrid single point with band energies (16 atoms, 30 k-points, bands at 5 k-points): 26 s on 16 vCPUs (AMD EPYC).", "Our DFT code, range-separated hybrid single point (16 atoms, 30 k-points): 19 s on 16 vCPUs (Intel Xeon)."]}}